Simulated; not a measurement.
{"formula": "MgFeSi2O6", "space_group": "C2/c", "property": "infrared spectrum", "method": {"name": "r²SCAN+U (U = 2.5 eV on Fe), from the harmonic vibrations at Γ and the Born charges, with those charges from Berry phases, and with the electronic permittivity in HSE06", "program": "dft", "known_error": "In our tests of r²SCAN on 200 measured infrared and Raman lines of 41 crystals, half of the frequencies were within 1.6% and nine in ten within 7%, soft ones worst, but no intensity was compared with a measurement; none of those tests was on a magnet."}, "notes": ["In our tests HSE06's electronic permittivity was 5% below the measured one in MnO, and 7 to 25% below PBEsol+U's in four oxides.", "By symmetry, the optical modes are 14Ag + 16Bg, seen in Raman spectra alone; and 13Au + 14Bu, seen in infrared spectra alone.", "Only a few kinds of bond are examined in naming a mode's motion, so it may also stretch others.", "The lines are at their harmonic, transverse frequencies. Stability away from Γ wasn't calculated. Intensities are areas, averaged over directions and for a mole of the formula as it's written. A relative one has the largest as 100, and is null where symmetry forbids the line. Brackets give the direction of the field that is absorbed. Only the main shares of the kinetic energy are given.", "The remaining notes are on the crystal's structure and ground state.", "In our tests on oxides, the gap in r²SCAN with a U missed measured ones by 0.5 eV on average, and was about as often too wide as too narrow.", "r²SCAN+U can choose the wrong magnetic order, or give one to a crystal that really has none."], "caution": "The crystal's structure or ground state is in some doubt; see the notes after the results.", "values": {"infrared_active_lines": 27, "strongest_line_cm-1": 944, "its_intensity_km_per_mol": 1160, "total_intensity_km_per_mol": 7030, "highest_polar_longitudinal_frequency_cm-1": 1138, "lines": [{"frequency_cm-1": 110, "symmetry": "Ag", "relative_intensity": null, "raman_active": true, "kinetic_energy": "O 71%, Si 26%"}, {"frequency_cm-1": 123, "symmetry": "Bg", "relative_intensity": null, "raman_active": true, "kinetic_energy": "Fe 37%, O 33%, Si 26%"}, {"frequency_cm-1": 135, "symmetry": "Bg", "relative_intensity": null, "raman_active": true, "kinetic_energy": "O 66%, Fe 23%"}, {"frequency_cm-1": 145, "symmetry": "Bu (⊥ b)", "relative_intensity": 0, "raman_active": false, "kinetic_energy": "O 71%, Fe 18%"}, {"frequency_cm-1": 169, "symmetry": "Bg", "relative_intensity": null, "raman_active": true, "kinetic_energy": "O 37%, Mg 34%, Fe 28%"}, {"frequency_cm-1": 179, "symmetry": "Bu (⊥ b)", "relative_intensity": 4, "raman_active": false, "kinetic_energy": "Fe 50%, O 28%"}, {"frequency_cm-1": 180, "symmetry": "Ag", "relative_intensity": null, "raman_active": true, "kinetic_energy": "Fe 66%, O 22%"}, {"frequency_cm-1": 187, "symmetry": "Au (∥ b)", "relative_intensity": 9, "raman_active": false, "kinetic_energy": "O 55%, Fe 31%"}, {"frequency_cm-1": 189, "symmetry": "Ag", "relative_intensity": null, "raman_active": true, "kinetic_energy": "O 36%, Mg 34%, Si 26%"}, {"frequency_cm-1": 201, "symmetry": "Bg", "relative_intensity": null, "raman_active": true, "kinetic_energy": "O 37%, Fe 34%"}, {"frequency_cm-1": 233, "symmetry": "Bu (⊥ b)", "relative_intensity": 13, "raman_active": false, "kinetic_energy": "Fe 44%, O 39%"}, {"frequency_cm-1": 249, "symmetry": "Ag", "relative_intensity": null, "raman_active": true, "kinetic_energy": "O 57%, Si 26%, Fe 17%"}, {"frequency_cm-1": 253, "symmetry": "Bg", "relative_intensity": null, "raman_active": true, "kinetic_energy": "Fe 52%, Mg 26%"}, {"frequency_cm-1": 253, "symmetry": "Bu (⊥ b)", "relative_intensity": 1, "raman_active": false, "kinetic_energy": "O 81%"}, {"frequency_cm-1": 264, "symmetry": "Au (∥ b)", "relative_intensity": 0, "raman_active": false, "kinetic_energy": "Mg 46%, Fe 30%, O 22%"}, {"frequency_cm-1": 275, "symmetry": "Au (∥ b)", "relative_intensity": 20, "raman_active": false, "kinetic_energy": "O 54%, Mg 22%"}, {"frequency_cm-1": 289, "symmetry": "Ag", "relative_intensity": null, "raman_active": true, "kinetic_energy": "O 59%, Mg 25%"}, {"frequency_cm-1": 289, "symmetry": "Bu (⊥ b)", "relative_intensity": 19, "raman_active": false, "kinetic_energy": "Mg 56%, O 25%, Fe 18%"}, {"frequency_cm-1": 307, "symmetry": "Bg", "relative_intensity": null, "raman_active": true, "kinetic_energy": "O 69%, Mg 20%"}, {"frequency_cm-1": 314, "symmetry": "Ag", "relative_intensity": null, "raman_active": true, "kinetic_energy": "O 76%, Mg 19%"}, {"frequency_cm-1": 318, "symmetry": "Bg", "relative_intensity": null, "raman_active": true, "kinetic_energy": "O 62%, Mg 23%"}, {"frequency_cm-1": 319, "symmetry": "Bu (⊥ b)", "relative_intensity": 5, "raman_active": false, "kinetic_energy": "O 75%"}, {"frequency_cm-1": 333, "symmetry": "Au (∥ b)", "relative_intensity": 1, "raman_active": false, "kinetic_energy": "O 82%"}, {"frequency_cm-1": 343, "symmetry": "Bg", "relative_intensity": null, "raman_active": true, "kinetic_energy": "O 82%, Mg 16%"}, {"frequency_cm-1": 353, "symmetry": "Ag", "relative_intensity": null, "raman_active": true, "kinetic_energy": "O 88%"}, {"frequency_cm-1": 377, "symmetry": "Bu (⊥ b)", "relative_intensity": 15, "raman_active": false, "kinetic_energy": "O 42%, Mg 40%, Si 18%"}, {"frequency_cm-1": 383, "symmetry": "Au (∥ b)", "relative_intensity": 0, "raman_active": false, "kinetic_energy": "O 70%, Si 26%"}, {"frequency_cm-1": 400, "symmetry": "Ag", "relative_intensity": null, "raman_active": true, "kinetic_energy": "O 82%"}, {"frequency_cm-1": 408, "symmetry": "Au (∥ b)", "relative_intensity": 11, "raman_active": false, "kinetic_energy": "O 95%"}, {"frequency_cm-1": 418, "symmetry": "Bu (⊥ b)", "relative_intensity": 14, "raman_active": false, "kinetic_energy": "O 85%"}, {"frequency_cm-1": 445, "symmetry": "Bg", "relative_intensity": null, "raman_active": true, "kinetic_energy": "O 65%, Si 21%"}, {"frequency_cm-1": 462, "symmetry": "Bg", "relative_intensity": null, "raman_active": true, "kinetic_energy": "O 33%, Si 32%, Mg 30%"}, {"frequency_cm-1": 462, "symmetry": "Au (∥ b)", "relative_intensity": 6, "raman_active": false, "kinetic_energy": "O 70%, Si 26%"}, {"frequency_cm-1": 481, "symmetry": "Au (∥ b)", "relative_intensity": 26, "raman_active": false, "kinetic_energy": "O 72%, Si 26%"}, {"frequency_cm-1": 483, "symmetry": "Bu (⊥ b)", "relative_intensity": 78, "raman_active": false, "kinetic_energy": "O 61%, Si 32%"}, {"frequency_cm-1": 491, "symmetry": "Ag", "relative_intensity": null, "raman_active": true, "kinetic_energy": "O 74%, Si 25%"}, {"frequency_cm-1": 496, "symmetry": "Bg", "relative_intensity": null, "raman_active": true, "kinetic_energy": "O 97%"}, {"frequency_cm-1": 520, "symmetry": "Bu (⊥ b)", "relative_intensity": 7, "raman_active": false, "kinetic_energy": "O 47%, Mg 28%, Si 24%"}, {"frequency_cm-1": 521, "symmetry": "Au (∥ b)", "relative_intensity": 0, "raman_active": false, "kinetic_energy": "O 90%"}, {"frequency_cm-1": 549, "symmetry": "Ag", "relative_intensity": null, "raman_active": true, "kinetic_energy": "O 59%, Si 39%"}, {"frequency_cm-1": 556, "symmetry": "Bg", "relative_intensity": null, "raman_active": true, "kinetic_energy": "O 66%, Si 19%"}, {"frequency_cm-1": 616, "symmetry": "Bu (⊥ b)", "relative_intensity": 17, "raman_active": false, "kinetic_energy": "O 58%, Si 38%"}, {"frequency_cm-1": 657, "symmetry": "Ag", "relative_intensity": null, "raman_active": true, "kinetic_energy": "O 70%, Si 26%"}, {"frequency_cm-1": 726, "symmetry": "Bg", "relative_intensity": null, "raman_active": true, "kinetic_energy": "Si 82%, O 17%", "motion": "stretches Si–O"}, {"frequency_cm-1": 745, "symmetry": "Au (∥ b)", "relative_intensity": 0, "raman_active": false, "kinetic_energy": "Si 80%, O 19%", "motion": "stretches Si–O"}, {"frequency_cm-1": 871, "symmetry": "Bg", "relative_intensity": null, "raman_active": true, "kinetic_energy": "O 77%, Si 23%", "motion": "stretches Si–O"}, {"frequency_cm-1": 891, "symmetry": "Au (∥ b)", "relative_intensity": 37, "raman_active": false, "kinetic_energy": "O 78%, Si 22%", "motion": "stretches Si–O"}, {"frequency_cm-1": 933, "symmetry": "Bu (⊥ b)", "relative_intensity": 78, "raman_active": false, "kinetic_energy": "O 77%, Si 23%", "motion": "stretches Si–O"}, {"frequency_cm-1": 935, "symmetry": "Ag", "relative_intensity": null, "raman_active": true, "kinetic_energy": "O 78%, Si 22%", "motion": "stretches Si–O"}, {"frequency_cm-1": 944, "symmetry": "Bu (⊥ b)", "relative_intensity": 100, "raman_active": false, "kinetic_energy": "O 67%, Si 32%", "motion": "stretches Si–O"}, {"frequency_cm-1": 996, "symmetry": "Ag", "relative_intensity": null, "raman_active": true, "kinetic_energy": "O 61%, Si 39%", "motion": "stretches Si–O"}, {"frequency_cm-1": 999, "symmetry": "Au (∥ b)", "relative_intensity": 37, "raman_active": false, "kinetic_energy": "O 89%", "motion": "stretches Si–O"}, {"frequency_cm-1": 1005, "symmetry": "Bg", "relative_intensity": null, "raman_active": true, "kinetic_energy": "O 75%, Si 24%", "motion": "stretches Si–O"}, {"frequency_cm-1": 1026, "symmetry": "Bu (⊥ b)", "relative_intensity": 59, "raman_active": false, "kinetic_energy": "O 60%, Si 40%", "motion": "stretches Si–O"}, {"frequency_cm-1": 1027, "symmetry": "Bg", "relative_intensity": null, "raman_active": true, "kinetic_energy": "O 71%, Si 29%", "motion": "stretches Si–O"}, {"frequency_cm-1": 1028, "symmetry": "Ag", "relative_intensity": null, "raman_active": true, "kinetic_energy": "O 68%, Si 32%", "motion": "stretches Si–O"}, {"frequency_cm-1": 1058, "symmetry": "Au (∥ b)", "relative_intensity": 48, "raman_active": false, "kinetic_energy": "O 61%, Si 39%", "motion": "stretches Si–O"}]}, "structure": {"cell": {"a": 10.073, "b": 8.881, "c": 5.358, "beta": 112.02}, "sites": [["Mg", "4e", 0, 0.2614, 0.25], ["Fe", "4e", 0, 0.9031, 0.25], ["Si", "8f", 0.2063, 0.4117, 0.6959], ["O", "8f", 0.1184, 0.2582, 0.6494], ["O", "8f", 0.121, 0.096, 0.1765], ["O", "8f", 0.1523, 0.5288, 0.8779]], "relaxed_in": "r²SCAN+U (U = 2.5 eV on Fe)", "starting_structure": "a calculated one from the Materials Project"}, "ground_state": {"method": "r²SCAN+U", "program": "dft", "energy_above_hull_meV_per_atom": 32, "magnetic_order": "antiferromagnetic"}, "notes_on_the_results": {"notes": ["The Born charges, as means over directions and each element's atoms, are 2.08 for Mg, 2.29 for Fe, 3.26 for Si and −1.82 for O. A line's dipole needn't follow from the mean Born charges, since their principal values run from −2.87 to −1.13 for O.", "The remaining notes are on the crystal's structure and ground state.", "The crystal's relaxation moved far from the starting structure.", "The crystal lies 32 meV per atom above another structure of this formula, one from the Materials Project in space group Pbca."]}, "run_times": {"this_property": ["r²SCAN+U finite-difference Γ-point phonons with their ground state (40 atoms, 45 k-points, spin-polarised): 40 min on 16 vCPUs (Intel Xeon).", "r²SCAN+U single point with Berry-phase polarisation, 31 runs (40 atoms, 72 k-points, spin-polarised): 28 s to 5.6 min each on 16 vCPUs, summing to 87 min.", "HSE06 single point (40 atoms, 12 k-points, spin-polarised): 8.9 min on 16 vCPUs (Intel Xeon).", "HSE06 DFPT permittivity and Born charges with their ground state (40 atoms, 12 k-points, further k-points of its own for the field's response, spin-polarised): 8.0 min on 32 vCPUs (Intel Xeon).", "Together these used 41 vCPU-hours."]}}